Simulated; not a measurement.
{"formula": "Y4NiBi", "space_group": "P2_1/m", "property": "orbital make-up of the electronic states", "method": {"name": "r²SCAN, with Löwdin's projections of the states", "program": "our DFT code", "known_error": "In our tests on 61 crystals, our DFT code and VASP agreed within 0.05 eV on a centre and 1 point on a share nine times in ten, but another choice of orbitals often changes a share by 10 to 60% of itself, and typically moves a centre by 0.1 eV, or by 0.3 for an early metal's d and 0.7 for a metal's p."}, "notes": ["Our DFT code projects the states on free atoms' orbitals, made orthogonal by Löwdin's method, and our own script averages over energy, so counts and shares are approximate.", "The values leave out spin–orbit coupling.", "The remaining notes are on the crystal's structure and ground state.", "r²SCAN can give a metal moments that are too large, or that the real one lacks, and can choose the wrong order."], "structure": {"cell": {"a": 6.156, "b": 6.657, "c": 8.627, "beta": 109.71}, "sites": [["Y", "2e", 0.0542, 0.25, 0.4165], ["Y", "2e", 0.0993, 0.25, 0.8706], ["Y", "4f", 0.4864, -0.0006, 0.2976], ["Ni", "2e", 0.7504, 0.25, 0.5655], ["Bi", "2e", 0.7114, 0.25, 0.048]], "relaxed_in": "r²SCAN", "starting_structure": "a calculated one from the Alexandria database"}, "values": {"filled_shells": null, "shares_at_the_fermi_level_percent": null}, "ground_state": {"method": "r²SCAN", "program": "our DFT code", "energy_above_hull_meV_per_atom": 51, "magnetic_order": "ferromagnetic", "kind_of_order_is_decided_in_this_method": false}, "notes_on_the_results": {"notes": ["A run for this analysis departs from the ground state's: a moment differs by 0.71 μB. So one of the two isn't converged, or they are in different states. For that reason its figures, which follow, don't count as the crystal's values. Filled states per atom, of the shells that this analysis covers, with their centre, and in brackets their mean energies around the 10% and the 90% mark: Y 4d, 2.1 electrons at −1.49 eV (−3.53 to −0.21); Ni 3d, 8.8 electrons at −2.13 eV (−2.45 to −1.72); Bi 6s, 1.6 electrons at −11.21 eV (−11.48 to −9.81); Bi 6p, 3.8 electrons at −2.79 eV (−4.03 to −1.31). Energies are from the Fermi level, and states are counted down to −12 eV, or −17 for Y 4d, Bi 6s and Bi 6p. A shell may have gaps between its marks, and a little weight in a distant band can pull either one far out. The d shell of Y is wide enough to take in part of its neighbours' states, so its count can be too high.", "A run for this analysis departs from the ground state's: a moment differs by 0.71 μB. So one of the two isn't converged, or they are in different states. For that reason its figures, which follow, don't count as the crystal's values. States at the Fermi level, per eV and per atom of each element: Y 4d 0.669, Ni 3d 0.166, Bi 6s 0.012 and Bi 6p 0.123. So the states there are 76% Y 4d, 5% Ni 3d, 3% Bi 6p and 15% in other orbitals. The d shell of Y is wide enough to take in part of its neighbours' states, so its share can be too high. All the states, of both spins, per eV and atom: 0.585 at the Fermi level. Below it they average 0.866 over 0.3 eV and 0.734 over 1.5 eV, and above it 0.871 and 0.920. Averaged over about 0.1 eV, the curve that gives those means has 0.940 at its own Fermi level, so the figures at the Fermi level depend much on how the states are smeared and sampled. Within 1.5 eV of the Fermi level, and averaged over about 0.1 eV, that density is highest (1.12) at the upper end of that range. It is lowest (0.46) at the lower end of that range."]}, "run_times": {"this_property": ["Our DFT code, r²SCAN single point with density of states, 4 runs (12 atoms, 960-point k-mesh for the density of states, spin-polarised): from 3.0 min (180 k-points) to 9.0 min (504 k-points) on 16 vCPUs (AMD EPYC), summing to 24 min."]}}